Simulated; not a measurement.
{"formula": "ZnSO4", "space_group": "Pnma", "property": "doping limits", "method": {"name": "r²SCAN supercells of the charged native defects, at one k-point, corrected for their size, and set against HSE06's band edges", "program": "VASP 6.6.1, with our DFT code for the band edges and the permittivity, and pydefect 0.10.1 for the correction", "known_error": "Where two crystals' limits differed by 0.75 eV or more, the one with the lower value had reached the higher measured carrier density in 26 of 26 p-type pairs, mostly against three oxides, and 36 of 47 n-type ones, and in wide gaps the limits can be too hopeful by 0.7 eV or more."}, "notes": ["A limit is the Fermi level at which the first of these native defects costs nothing, and says nothing of whether a dopant dissolves or is shallow.", "The remaining notes are on the crystal's structure and ground state.", "The gap in r²SCAN is typically 20 to 30% too narrow, by our tests."], "caution": "Some of these results are doubtful; see the notes after them.", "values": {"host_band_gap_eV": 6.23, "p_type_limit_above_valence_band_eV": 1.49, "n_type_limit_below_conduction_band_eV": 2.41, "growth_for_these_limits": "the best for each doping", "are_only_lower_bounds": true}, "structure": {"cell": {"a": 8.615, "b": 6.678, "c": 4.763}, "sites": [["Zn", "4a", 0, 0, 0], ["S", "4c", 0.1785, 0.25, 0.4709], ["O", "4c", 0.1261, 0.25, 0.7676], ["O", "4c", 0.353, 0.25, 0.453], ["O", "8d", 0.125, 0.0663, 0.3331]], "relaxed_in": "r²SCAN", "starting_structure": "a measured one from the Crystallography Open Database"}, "ground_state": {"method": "r²SCAN", "program": "our DFT code", "energy_above_hull_meV_per_atom": 0, "magnetic_order": "none"}, "notes_on_the_results": {"notes": ["By its imaginary polar vibration the perfect crystal would distort at 0 K, and these numbers are for the undistorted form.", "The limits are from vacancies of Zn, S and O; the vacancy of a whole SO₄ ion; interstitial Zn, S and O; the antisites O on Zn, O on S, Zn on O, S on O, S on Zn and Zn on S. Net charges are in brackets, with any spin. With its electrons paired, each is taken at its usual charges, or, if it has none, at growing charges of both signs, up to one that is too great for it, and beyond 4 only as far as its ions' full charges lead. Unpaired electrons are tried where one of those states has a level for them. A listed state needn't be the defect's stable one anywhere in the gap, and at a high charge may include carriers that the host traps beside it. No molecular ion was calculated as an interstitial. The supercell has 96 atoms, and its images lie 10.9 Å apart. There, at one mean-value k-point, away from Γ, VASP relaxed 127 defect structures with PBEsol, and then, with r²SCAN, each defect's best at each charge that it held. A relaxation stops, often at its first step in the second functional, once it is predicted to gain under 4 meV more in the first or 8 meV in the second, and that gain is counted. One that runs out of steps may have up to 50 meV left. The size correction (after Kumagai and Oba) uses a static permittivity taken as 9 to 59 by axis. In our DFT code's perturbation theory with r²SCAN a polar vibration is imaginary, at 43i cm⁻¹, so the crystal has no static permittivity of its own, and that vibration is taken as real and very soft.", "Aligned by the mean electrostatic potential, HSE06's valence-band top lies 0.92 eV below r²SCAN's, and its conduction-band bottom 0.50 eV above r²SCAN's, whose gap is 4.81 eV with the supercell's settings. The chemical potentials are bounded by the crystal's competing phases, calculated in our DFT code with r²SCAN at 0 K, and by O₂ at 1000 K and 1 bar, with free energies from CODATA and the NIST-JANAF tables. Any lower form of its own formula is ignored.", "p-type limit: 1.49 eV, counted from the valence-band top into the gap. With the Fermi level there, interstitial Zn (2+) costs nothing. This is in the growth that favours p-type doping most, with chemical potentials, counted from the elements at 0 K, of −3.30 eV for Zn, −1.69 eV for S and −1.10 eV for O, in equilibrium with O₂ gas at 1000 K and 1 bar and solid ZnS₂O₇ (structure by analogy). The limit depends on how stable solid ZnS₂O₇ really is, for which only a predicted structure was used.", "In that growth, with the Fermi level at the valence-band top, the formation energies, in the order in which the donors would pin it, are −2.98 eV for interstitial Zn (2+), −2.54 eV for the O vacancy (2+), −2.27 eV for the SO₄ vacancy (2+), −4.39 eV for Zn on O (4+), −2.38 eV for Zn on O (3+, spin 1/2), −2.81 eV for interstitial S (4+), −2.63 eV for S on O (4+), −1.15 eV for Zn on O (2+), −1.32 eV for interstitial S (3+, spin 1/2), −1.23 eV for S on O (3+, spin 1/2), −0.33 eV for S on Zn (2+), 0.34 eV for S on O (2+), 0.33 eV for the O vacancy (+, spin 1/2), 1.67 eV for S on Zn (+, spin 1/2), 2.26 eV for S on O (+, spin 1/2), 2.38 eV for interstitial Zn (+, spin 1/2), 2.70 eV for the SO₄ vacancy (+, spin 1/2), 3.87 eV for Zn on O (+, spin 1/2) and 10.14 eV for O on S (+, spin 1/2). For S on O (6+) there is only a rough estimate from PBEsol, by which it would pin the Fermi level later. Interstitial Zn (2+) has 5 O at 2.06 to 2.19 Å.", "n-type limit: 2.41 eV, counted from the conduction-band bottom into the gap. With the Fermi level there, the Zn vacancy (2−) costs nothing. This is in the growth that favours n-type doping most, with chemical potentials, counted from the elements at 0 K, of −1.42 eV for Zn, −0.55 eV for S and −1.86 eV for O, in equilibrium with solid ZnO from the Materials Project and solid ZnS from the Materials Project.", "In that growth, with the Fermi level at the conduction-band bottom, the formation energies, in the order in which the acceptors would pin it, are −4.81 eV for the Zn vacancy (2−), −4.63 eV for Zn on S (4−), −6.75 eV for the S vacancy (6−), −5.10 eV for the S vacancy (5−, spin 1/2), −1.59 eV for interstitial O (2−), −2.03 eV for Zn on S (3−, spin 1/2), −3.55 eV for O on S (6−), −2.15 eV for O on S (5−, spin 1/2), −0.65 eV for S on O (2−), −0.11 eV for O on S (4−), 0.50 eV for O on Zn (2−), 2.15 eV for Zn on O (4−), 2.05 eV for O on S (3−, spin 1/2), 0.82 eV for S on O (−, spin 1/2), 2.57 eV for Zn on O (3−, spin 1/2), 1.24 eV for the Zn vacancy (−, spin 1/2), 2.78 eV for Zn on O (2−), 2.11 eV for interstitial O (−, spin 1/2), 6.13 eV for O on S (2−), 3.25 eV for O on Zn (−, spin 1/2), 3.99 eV for Zn on O (−, spin 1/2) and 8.94 eV for O on S (−, spin 1/2). For O on Zn (4−) and a lower form of Zn on O (4−) there is only a rough estimate from PBEsol, by which each would pin the Fermi level later. Around the Zn vacancy (2−), its 6 nearest O (at first 1.97 to 2.28 Å away) move about 0.1 Å outwards.", "HSE06 often falls short in a gap this wide. DD-RSH-CAM, a hybrid whose exact exchange follows the crystal's screening in r²SCAN, puts the band edges 8.9 eV apart, by our DFT code and without spin–orbit coupling. In oxides that is often 0.5 eV or more too wide. With its edges in place of HSE06's, the same defects would give a p-type limit of 3.32 eV and an n-type limit of 3.24 eV. That can't be trusted across so large a difference, but the limits from HSE06 are probably too hopeful.", "Interstitial S (6+), interstitial S (5+), O on Zn (2+), O on Zn (+), O on S (2+), S on O (8+), S on O (7+), S on Zn (4+) and S on Zn (3+) are left out, since each doesn't hold that charge here, and takes electrons from the valence band or from distant atoms. O on S (8−), O on S (7−), S on O (4−) and S on O (3−) are left out, since each doesn't hold that charge here, and gives electrons to the conduction band or to distant atoms. Whether a defect holds a charge was tested only in PBEsol or r²SCAN, so a state that is left out might be held with the Fermi level between r²SCAN's band edge and HSE06's. One of the runs for each of O on Zn (4−), O on S (2−), O on S (6−) and O on S (8−) gave no usable energy, so a cheaper form may have been missed. A hole or an electron in a wide orbital that is made of a band's own states is taken to move with that band's edge from r²SCAN to HSE06. The formation energies above include that change, which is 0.92 eV for the Zn vacancy (−, spin 1/2).", "Another form of this crystal is 2 meV per atom lower, so this one may be unstable to a distortion that this supercell can't hold."]}, "run_times": {"this_property": ["Our DFT code, r²SCAN single point (24 atoms, 36 k-points): 9 s on 4 vCPUs (Intel Xeon 6975P-C).", "Our DFT code, HSE06 single point (24 atoms, 24 k-points): 26 s on 16 vCPUs (AMD EPYC).", "Our DFT code, r²SCAN single point with band energies (24 atoms, 90 k-points, bands at 4 k-points): 14 s on 4 vCPUs (Intel Xeon).", "Our DFT code, r²SCAN DFPT Γ-point phonons, permittivity and Born charges with their ground state (24 atoms, 36 k-points, further k-points of its own for the field's response): 46 s on 16 vCPUs (AMD EPYC).", "pydefect, finite-size charge corrections, 165 runs: 2 to 5 s each on 4 vCPUs, summing to 7.6 min.", "Our DFT code, r²SCAN DFPT permittivity and Born charges with their ground state (24 atoms, 36 k-points, further k-points of its own for the field's response): 17 s on 16 vCPUs (AMD EPYC).", "Our DFT code, RPA@r²SCAN dielectric matrix at one q-point with its ground state (24 atoms, 2 k-points, 1,143 empty bands, 150 eV screening cutoff): 81 s on 16 vCPUs (Intel Xeon).", "Our DFT code, DD-RSH-CAM single point (24 atoms, 24 k-points): 2.1 min on 16 vCPUs (Intel Xeon).", "Its runs, timed or not, include those on the perfect crystal, and any on an element, but not those behind its hull of competing phases."]}}